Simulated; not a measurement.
{"formula": "Cr2Rh3", "space_group": "I4/mmm", "property": "magnetocrystalline anisotropy and orbital moments", "method": {"name": "r²SCAN with spin–orbit coupling, in the projected form, by second variation, summed by tetrahedra", "program": "dft", "known_error": "On 20 ferromagnetic metals in our tests, given their measured structures and orders, it had the measured easy direction for 16 and the anisotropy constant within a factor of two for 10, but another order can reverse its sign. r²SCAN has no unique form for spins that can tilt. On 60 random magnets with small cells, in the DFT code but with smearing, older PAW data and coarser k-meshes, the spin–orbit part in its multicollinear form, which we trust less, differed from the projected form's by a median of 21%, and had the other sign for 6. In the projected form, second variation came within 10% of self-consistent runs for 56 of the 58 of those that had both."}, "notes": ["In the calculated order, spins are opposed in all of the Cr–Cr pairs at 2.69 Å and in none at 3.70 Å. The real crystal's pattern can be another.", "The anisotropy is for 0 K, and includes the dipolar energy. We haven't tested the orbital moments against measurements.", "An element's sites are numbered as they come in the structure.", "The remaining notes are on the crystal's structure and ground state.", "r²SCAN can give a metal moments that are too large, or that the real one lacks, and can choose the wrong order.", "r²SCAN's large moments on Cr made several metals' volumes over 5% too large in our tests."], "structure": {"cell": {"a": 2.695, "c": 18.638}, "sites": [["Cr", "4e", 0, 0, 0.4008], ["Rh", "2a", 0, 0, 0], ["Rh", "4e", 0, 0, 0.1976]], "relaxed_in": "r²SCAN", "starting_structure": "a calculated one from the Alexandria database"}, "values": {"anisotropy_constant_MJ_per_m3": 1.75, "anisotropy_energy_meV_per_magnetic_atom": 0.37, "easy_axis": "[1 −1 0]", "hard_axis": "[110]", "direction_is_clear_of_the_k_point_error": true, "orbital_moments_μB": {"spins along [1 −1 0]": {"Cr": 0.011, "Rh1": 0.007, "Rh2": 0.006}, "spins along c": {"Cr": -0.003, "Rh1": 0.003, "Rh2": 0.009}}}, "ground_state": {"method": "r²SCAN", "program": "dft", "energy_above_hull_meV_per_atom": null, "magnetic_order": "antiferromagnetic"}, "notes_on_the_results": {"notes": ["Spin–orbit coupling is added to the collinear state by second variation. In r²SCAN the spin moments within atomic spheres are Cr ±2.75, Rh1 ±0.03, Rh2 ±0.05 μB.", "The easiest direction is [1 −1 0]. Spins along c cost 0.370 meV per magnetic atom more, and along [110], the hardest, 0.405. The barrier between the first two is K = 1.75 MJ/m³, to within about 0.14 from the k-points and how they are summed. The order has less symmetry than the crystal, and this is for the domain whose spins are reversed by the shortest step along [1 −1 1] and kept by that along [111].", "In meV per magnetic atom, the energy along c less that along [1 −1 0] is made of +0.361 from spin–orbit coupling in second variation with smearing, +0.060 from removing the smearing and −0.051 from the dipolar fields between the atoms (without a sample's shape). Half the change in each element's spin–orbit energy is Cr −0.046, Rh +0.389. That splits what two elements cause together equally between them, and would add up to the first part if second order were exact.", "Orbital moments are means over a site's atoms, projected on orthogonalised (Löwdin) atomic orbitals, in second variation, and positive where parallel to the atom's spin.", "The dipolar part is summed over the spin density of the run without spin–orbit coupling. It leaves out each atom's field on itself, taking an atom to be all the points that lie nearest to it.", "In its projected form, r²SCAN sees the spin density only along the direction that is being tested, so a tilt of the spins away from that direction has no exchange field.", "The finest k-mesh has 7,560 points. The directions' energies are summed on it by tetrahedra, which have no smearing but converge more slowly with the k-mesh. The density, the spin and orbital moments and the elements' shares have a Gaussian smearing of 0.1 eV. The PAW data and the cutoff, of 528 eV, are the defaults of the DFT code.", "The remaining notes are on the crystal's structure and ground state.", "The energy above the hull isn't given."]}, "run_times": {"this_property": ["r²SCAN single point (10 atoms, 280 k-points, spin-polarised): 17 s on 4 vCPUs (Intel Xeon).", "NumPy and SciPy, dipolar sum over the spin density: 3 s on 4 vCPUs (Intel Xeon).", "r²SCAN single point with force-theorem magnetic anisotropy, continued from the converged state, 2 runs (10 atoms, 280 k-points, spin-polarised): 4.2 min (2,240-point k-mesh for the non-self-consistent bands) and 11 min (7,560-point k-mesh for the non-self-consistent bands) on 4 vCPUs (Intel Xeon).", "Together these used 62 vCPU-minutes."]}}